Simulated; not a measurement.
{"material": "amorphous Al₈₅Hf₁₅ oxide", "nominal_atomic_percent": {"Al": 33.01, "Hf": 5.83, "O": 61.17}, "how_its_cells_were_made": "The learned potential PET-MAD-S 1.6 cooled 6 melts of about 103 atoms (starting temperature 3100 to 3700 K) at 69 to 81 K/ps, with its pressure corrected to DFT's, to 45% of their starting temperature, and then to 300 K in a few ps. VASP, in r²SCAN+rVV10 without spin, then relaxed each glass's atoms and volume at 0 K. Springs kept the hot anions from pairing. So fast a quench leaves more disorder than a real glass has, and the composition may really crystallise or unmix.", "cell": "Number 5 of 6. One cell's values scatter about the glass's.", "atoms_in_the_cell": {"Al": 34, "Hf": 6, "O": 63}, "structure": {"method": "A learned potential's quench, last relaxed in r²SCAN+rVV10 by our DFT code.", "cubic_cell_side_angstrom": 10.438, "positions_angstrom": {"Al": [[8.89, 4.02, 0.57], [0.92, 3.64, 4.89], [9.18, 5.99, 5.84], [5.54, 6.44, 9.72], [10.18, 6.14, 9.89], [6.53, 7.54, 4.68], [2.09, 2.59, 7.83], [4.72, 7.02, 1.97], [7.07, 5.79, 2.32], [3.57, 4.52, 6.05], [8.05, 7.59, 8.34], [9.4, 7.91, 3.44], [5.44, 10.43, 5.52], [1.61, 6.7, 4.76], [4.67, 3.92, 9.24], [5.45, 8.79, 7.62], [6.12, 3.02, 1.35], [0.19, 8.09, 7.24], [0.86, 1.34, 3.55], [2.92, 9.7, 3.85], [8.31, 0.09, 7.24], [8.06, 8.06, 0.93], [3.11, 9.81, 8.1], [5.88, 0.76, 9.75], [1.66, 3.6, 10.14], [3.71, 7.74, 6.1], [8.61, 2.89, 5.44], [5.74, 3.0, 4.46], [9.76, 1.46, 9.03], [1.11, 0.28, 6.42], [3.75, 9.36, 0.76], [5.97, 2.68, 7.25], [7.8, 4.65, 8.24], [8.18, 10.38, 4.39]], "Hf": [[3.46, 3.7, 2.62], [0.85, 9.51, 0.92], [2.54, 7.02, 9.45], [5.81, 0.1, 2.38], [1.28, 5.8, 1.93], [8.69, 0.59, 1.09]], "O": [[10.2, 2.29, 4.55], [7.12, 9.54, 0.82], [7.34, 3.6, 4.45], [9.0, 8.79, 7.47], [8.16, 1.09, 5.69], [4.13, 9.59, 6.39], [6.64, 9.37, 4.3], [1.52, 9.15, 7.08], [4.33, 4.09, 4.5], [1.41, 5.32, 9.99], [0.56, 7.17, 3.3], [9.92, 5.28, 1.21], [2.44, 0.96, 7.43], [2.9, 6.13, 6.02], [10.1, 0.83, 7.31], [7.97, 0.8, 8.85], [4.86, 10.04, 8.81], [1.54, 5.04, 3.95], [5.32, 2.41, 2.83], [4.65, 0.43, 0.74], [6.35, 7.7, 8.73], [3.61, 7.94, 7.95], [1.2, 7.45, 0.71], [0.68, 2.67, 8.94], [6.37, 4.88, 9.21], [8.73, 7.3, 9.94], [9.76, 4.36, 5.65], [4.67, 3.74, 0.76], [10.18, 0.04, 10.04], [7.65, 3.29, 7.14], [9.25, 2.37, 0.25], [4.83, 8.76, 2.26], [8.22, 6.97, 4.76], [9.51, 9.34, 4.42], [0.57, 7.12, 8.61], [9.45, 8.98, 1.67], [1.81, 3.7, 1.43], [2.14, 2.56, 3.67], [0.23, 6.94, 5.91], [2.43, 9.43, 9.85], [5.56, 1.79, 5.77], [4.44, 0.19, 3.98], [4.06, 7.64, 0.28], [3.04, 3.18, 9.16], [2.05, 3.54, 6.33], [8.28, 7.02, 2.33], [4.75, 3.98, 7.22], [7.77, 0.78, 2.91], [2.82, 8.08, 4.56], [6.65, 9.87, 6.84], [0.17, 0.74, 2.08], [5.49, 7.49, 6.08], [1.59, 0.17, 4.69], [5.84, 6.47, 3.41], [7.43, 4.2, 1.6], [9.12, 4.71, 9.39], [6.79, 1.55, 0.74], [2.49, 9.71, 2.1], [6.2, 6.56, 0.94], [3.39, 5.81, 2.19], [4.01, 5.64, 9.28], [5.56, 2.29, 8.9], [8.26, 6.13, 7.36]]}}, "density": {"method": "The volume that VASP's r²SCAN+rVV10 gave after the learned potential's quench.", "known_error": "It was 4% from the measured density (root mean square) in 45 oxide glasses and dense films.", "g_per_cm3": 4.38}, "thermal_conductivity": {"method": "Calculated by the harmonic theory of Allen and Feldman, in r²SCAN+rVV10 without spin, by our plane-wave PAW DFT code. That relaxed the cell's atoms again at its volume, to 0.003 eV/Å, and found its force constants by perturbation theory, at 500 eV and Γ. They were interpolated to 4×4×4 wavevectors, with the long-ranged forces of the Born charges. A mode's diffusivity sums its couplings to the others by the heat flux, and we gave that sum's delta function a Gaussian's standard deviation of 1.4 meV, which is four spacings of the lower half of the modes. The modes have Bose–Einstein statistics, and the structure is frozen at every temperature. Anharmonicity, the long free paths of sound waves, any electrons' heat and a film's interfaces are left out.", "known_error": "It usually reads low, and it failed its check on films. For about 55 bulk oxide glasses at room temperature, it gave a median 0.8 of the measured value, and 0.65 to 1.1 for eight in ten. About a quarter of those were measured as diffusivities, which we multiplied by our own heat capacities. For 19 oxide and nitride films the median was 0.8 too, but that range was 0.5 to 1.6, and it predicted the changes between one laboratory's films no better than assuming none. In–Zn and In–Ga–Zn oxides read 0.45 to 0.75, and no oxide of Hf or Zr could be checked. Other temperatures are nearly unchecked, and the cold values can be much lower still, as Si₃N₄'s was at 100 K.", "at_300_k_w_per_m_k": 1.23, "along_x_y_and_z_at_300_k_w_per_m_k": [1.33, 1.17, 1.18], "by_temperature_w_per_m_k": {"100 K": 0.462, "150 K": 0.738, "200 K": 0.951, "250 K": 1.11, "300 K": 1.23, "400 K": 1.38, "500 K": 1.46, "600 K": 1.52}}, "dielectric_response": {"method": "Perturbation theory in r²SCAN+rVV10 by our DFT code, on a shifted 2×2×2 mesh, with the ions' part from the harmonic modes at Γ. One soft mode can dominate that part in a cell.", "known_error": "These weren't themselves checked against measurements. In 356 oxide cells both constants were a median 2% above those of a method in VASP, whose static constant erred by about 25% against measured oxides. That one was 1.6 to 1.8 times too high for five of nine films with much La or Zr, and only 0.4 to 0.6 of the four highest measured constants, those of Nb₂O₅, SrTa₂O₆, LaLuO₃ and a bismuth borate.", "electronic_dielectric_constant": 3.07, "static_dielectric_constant": 10.4, "mean_born_charges_e": {"Al": 2.82, "Hf": 4.44, "O": -1.94}}, "run_times": ["r²SCAN+rVV10 relaxation, perturbation theory with a field and Allen–Feldman sums in our DFT code (103 atoms): 503 s on 16 vCPUs (AMD EPYC)."]}